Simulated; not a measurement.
{"title": "On α-cristobalite SiO₂(101) with 4.9 F per nm², B(OCH₃)₃ hands one OCH₃ to one Si atom, and leaves with one of the surface's halogen atoms", "sort": "barrier of a ligand exchange", "process": "A model of a step in thermal atomic layer etching. Materials and reagents are varied systematically, so this pair needn't be a known or workable etch.", "equation": "F* + B(OCH₃)₃ → OCH₃* + BF(OCH₃)₂", "notation": "A star marks what is bound to the surface. Each gas is the one written molecule, though some would condense or form dimers, as those of Al and Ga do strongly.", "surface": "α-cristobalite SiO₂(101) with 4.9 F per nm². The reacting atom is one of the top Si atoms, chosen for its bonds to F. It starts with 3 O and 1 F as neighbours, of which 1 F is terminal. Only paths that hand the ligand to that atom were searched.", "series": [{"series": "On fluorides and fluorinated surfaces, B(OCH₃)₃ hands one OCH₃ to a metal atom, and leaves with one of the surface's halogen atoms", "what_changes": "the surface", "here": "α-cristobalite SiO₂(101) with 4.9 F per nm²"}, {"series": "On α-cristobalite SiO₂(101) with 4.9 F per nm², a reagent hands one OCH₃ to one Si atom, and leaves with one of the surface's halogen atoms", "what_changes": "the reagent", "here": "B(OCH₃)₃"}, {"series": "On α-cristobalite SiO₂(101) with 4.9 F per nm², BL₃ hands one L to one Si atom, and leaves with one of the surface's halogen atoms", "what_changes": "the ligand L", "here": "OCH₃"}], "method": {"slab": "The slab was cut from the bulk crystal, with two sheets of tetrahedra. Its lowest layers are held at the bulk's places, and their cut bonds are capped with H. Its top was annealed with the learned potential PET-MAD-S 1.6, and r²SCAN+rVV10 then chose among several forms. For this record DFT relaxed all but the 40 held atoms of the slab's 104 (Si₃₂H₈O₅₆F₈), in a periodic cell of 12.86 by 12.86 Å at 99° (1.63 nm²) that is 25 Å high.", "dft": "Plane-wave PAW DFT, with a cutoff of 570 eV (around which the plane waves fade out), the Γ point alone, Gaussian smearing of 0.02 eV and a dipole correction. Each gas is one molecule in a box, at the same cutoff. Structures were converged on r²SCAN+rVV10's own forces, to 0.03 eV/Å unless a doubt says otherwise, by our optimiser, in which a learned potential only chooses the next point. Each energy is then a single point with a search for lower electronic states, magnetic ones included. The values in HSE06-D3(BJ), rev-vdW-DF2, RPBE and ωB97M-V are such single points on r²SCAN+rVV10's structures, and not those methods' own minima or saddles. RPBE has no dispersion term, so can put a state that dispersion binds, as it does a large adsorbed molecule, far too high.", "search": "Paths were searched with the potential PET-MAD (PET-MAD-S 1.6, learned from r²SCAN without spin), with D3(BJ) added. From 3 choices of reacting atoms it relaxed 224 poses with the bonds half made, tried to climb from 32 of them to saddles, and drove the bonds from 20 other starts, and found 43 paths, repeats included. 5 of the lowest paths were then tried in DFT. The record gives one that runs downhill from the gas if there is one, and otherwise the lowest, preferring those without side reactions. Each saddle has a negative curvature in DFT, and was followed down on both sides. A lower path, or another reaction altogether, may exist. Any barrier between the gas and the path's start wasn't searched for in DFT. Where a path's products lie above its saddle, it was ranked mostly by their energy in the potential. The potential also searched for deeper bound states, from about 30 starts in which the ligand had already passed. By the potential, none was deep enough for its rise to the products to exceed the path's largest.", "clusters": "A value “on a cluster” is the slab's in ωB97M-V, plus the named method's less ωB97M-V's on C3H12BFO6Si, which is cut from each structure around the reacting atoms, with H on its 3 cut bonds. A gas is its own cluster. Those runs are the DFT code's, all-electron and scalar-relativistic, with the functionals in x2c-TZVPPall with added diffuse functions, and with no counterpoise correction. CCSD(T) is on restricted Hartree–Fock orbitals, with a frozen core and frozen natural orbitals, in x2c-TZVPPall, and MP2 adds the step to x2c-QZVPPall with diffuse functions, without extrapolating. Whatever the cluster leaves out, such as most of a molecule's binding by dispersion, stays the hybrid's. As a test of the cut, the change from r²SCAN+rVV10 to ωB97M-V in the barrier differs by 0.01 eV between cluster and slab, or 2% of that value.", "zero_point_terms": "They are harmonic, from the vibrations of 13 atoms at and around the reacting bonds, with all the others held. None is given for a value whose free molecule isn't wholly among those atoms.", "warnings": "The optimiser's points go through the program's interface for dynamics, which can warn of a trajectory's energy whenever the search jumps to an unrelated structure. A real change of electronic state at a given structure shows against its single point, and is then listed as a doubt."}, "known_errors": ["This sort missed our check against the temperatures at which chlorosilanes begin to exchange Cl for F on fluoride powders, which tests only an order. Over 14 cases, the path's highest point over the free reagent in r²SCAN+rVV10 put 16 of 22 like pairs (73%) in the measured order, where the mark was 75% and chance gives 50%. No other reagent or sort of surface was tested. Si(CH₃)₄, which doesn't react, lay above SiCl₄ on 5 of the 5 fluorides that have both values, where the mark was 5 of 6. No single step's measured barrier was found.", "A search with twice the effort and another seed led DFT to a highest saddle or a product over 0.1 eV lower in 8 of 28 repeated cases (by up to 1.19 eV), and to another sort of outcome in 3. On bare oxides alone, it found a lower one in 4 of 7. A finer k-mesh changed 14 cases' energies by 0.003 eV on average (0.4% of their mean size), and by at most 0.01.", "Molecules and crystals passed our check of the changes between like cases, against measured or tabulated enthalpies, which include the vibrations that these energies lack. r²SCAN+rVV10's mean errors, with their shares of the enthalpies' mean size, were 0.17 eV (5%) for 19 sublimations of halides, 0.10 eV (9%) for 13 gaseous dimers and adducts, 0.31 eV (33%) for 9 gas reactions that each exchange two to four F for Cl (half of it from InF₃ alone) and 0.33 eV (35%) for 4 reactions that form gaseous acetylacetonates. In the first two groups its values mostly lie above the enthalpies. On r²SCAN+rVV10's structures the four shares were 4, 8, 50 and 52% in HSE06-D3(BJ); 11, 10, 39 and 46% in rev-vdW-DF2; 43, 42, 41 and 53% in RPBE; 4, 5, 35 and 24% in ωB97M-V.", "Energies are electronic ones, extrapolated to no smearing, with no zero-point, thermal or entropy terms and no spin–orbit coupling. They hold for this slab and coverage, and the slab's size wasn't varied for this case."], "reacting_bonds": {"site_and_mechanism": "B goes to a terminal F of the same Si atom", "bonds_to_form": ["O116–Si82", "B105–F102"], "bonds_to_break": ["B105–O116"], "bonds_free_to_break_or_stay": ["F102–Si82"]}, "outcome": "One saddle was found on the path.", "values": [{"quantity": "barrier", "definition": "The energy of the saddle less that of the adsorbed complex. The path itself starts 0.08 eV above the latter, and no barrier between those two was calculated.", "eV": {"r²SCAN+rVV10": 0.77, "CCSD(T) on a cluster": 0.85, "HSE06-D3(BJ)": 0.85, "rev-vdW-DF2": 0.83, "RPBE": 1.17, "ωB97M-V": 0.75}, "agreement": "The slab's 4 methods with dispersion span 0.10 eV, or 13% of r²SCAN+rVV10's value.", "zero_point_term_to_add_eV": {"r²SCAN+rVV10": 0.0}}, {"quantity": "saddle's energy from the gas", "definition": "The energy of the saddle less that of the reactants apart. It's negative where the saddle lies below the gas's level.", "eV": {"r²SCAN+rVV10": 0.35, "CCSD(T) on a cluster": 0.44, "HSE06-D3(BJ)": 0.47, "rev-vdW-DF2": 0.52, "RPBE": 1.63, "ωB97M-V": 0.33}, "agreement": "The slab's 4 methods with dispersion agree on the sign, and span 0.19 eV, or 54% of r²SCAN+rVV10's value. RPBE, without dispersion, has the same sign as r²SCAN+rVV10."}, {"quantity": "reverse barrier", "definition": "The energy of the saddle less that of the path's end.", "eV": {"r²SCAN+rVV10": 0.68, "CCSD(T) on a cluster": 0.77, "HSE06-D3(BJ)": 0.78, "rev-vdW-DF2": 0.75, "RPBE": 1.19, "ωB97M-V": 0.69}, "agreement": "The slab's 4 methods with dispersion span 0.10 eV, or 15% of r²SCAN+rVV10's value.", "zero_point_term_to_add_eV": {"r²SCAN+rVV10": 0.0}}, {"quantity": "largest rise", "definition": "Each method's own largest rise from one state to a later one, between the reactants and the products, among the states that it calculated. In r²SCAN+rVV10 it's from the adsorbed complex to the saddle.", "eV": {"r²SCAN+rVV10": 0.77, "CCSD(T) on a cluster": 0.85, "HSE06-D3(BJ)": 0.85, "rev-vdW-DF2": 0.83, "RPBE": 1.63, "ωB97M-V": 0.75}, "agreement": "The slab's 4 methods with dispersion span 0.10 eV, or 13% of r²SCAN+rVV10's value.", "zero_point_term_to_add_eV": {"r²SCAN+rVV10": 0.0}}, {"quantity": "adsorption energy", "definition": "The energy of the adsorbed complex less that of the reactants apart. It's negative where the gas binds, before it reacts. Only places near the reacting sites were searched.", "eV": {"r²SCAN+rVV10": -0.42, "CCSD(T) on a cluster": -0.41, "HSE06-D3(BJ)": -0.38, "rev-vdW-DF2": -0.32, "RPBE": 0.46, "ωB97M-V": -0.42}, "agreement": "The slab's 4 methods with dispersion agree on the sign, and span 0.10 eV, or 24% of r²SCAN+rVV10's value. RPBE, without dispersion, has the opposite sign to r²SCAN+rVV10."}, {"quantity": "reaction energy", "definition": "The energy of the products apart less that of the reactants apart. It's negative where the step releases energy. The surface after was relaxed from this path's end, and may not be in its lowest form.", "eV": {"r²SCAN+rVV10": 0.11, "CCSD(T) on a cluster": 0.11, "HSE06-D3(BJ)": 0.06, "rev-vdW-DF2": 0.1, "RPBE": 0.19, "ωB97M-V": 0.08}, "agreement": "The slab's 4 methods with dispersion agree on the sign, and span 0.05 eV, or 45% of r²SCAN+rVV10's value. RPBE, without dispersion, has the same sign as r²SCAN+rVV10."}, {"quantity": "reaction energy before anything leaves", "definition": "The energy of the path's end less that of the reactants apart.", "eV": {"r²SCAN+rVV10": -0.33, "CCSD(T) on a cluster": -0.33, "HSE06-D3(BJ)": -0.31, "rev-vdW-DF2": -0.24, "RPBE": 0.44, "ωB97M-V": -0.36}, "agreement": "The slab's 4 methods with dispersion agree on the sign, and span 0.12 eV, or 36% of r²SCAN+rVV10's value. RPBE, without dispersion, has the opposite sign to r²SCAN+rVV10."}, {"quantity": "desorption energy of what leaves", "definition": "The energy of the products apart less that of the path's end. It includes the surface's relaxation afterwards, and no barrier to it was searched for.", "eV": {"r²SCAN+rVV10": 0.44, "CCSD(T) on a cluster": 0.44, "HSE06-D3(BJ)": 0.38, "rev-vdW-DF2": 0.33, "RPBE": -0.26, "ωB97M-V": 0.44}, "agreement": "The slab's 4 methods with dispersion agree on the sign, and span 0.11 eV, or 25% of r²SCAN+rVV10's value. RPBE, without dispersion, has the opposite sign to r²SCAN+rVV10."}], "notes": ["No rate is given, since the barrier or the vibrations that were calculated don't support one."], "states": {"about": "All of these are r²SCAN+rVV10's, unless a key names another method. An atom's number is its place in the cell, and a bonded neighbour is any atom within about 1.3 times the sum of the covalent radii, which at a saddle can be a mere contact. Energies count from the surface before the step, with any arriving gas far away. An imaginary wavenumber is from DFT's curvature along a direction that the optimiser's model gave, so its size is a lower limit. Stiff vibrations are the harmonic ones above 1300 cm⁻¹, of the atoms around the reacting bonds alone. A slab's gap and edges are those of the whole thin slab at its k-points, surface states and underside included, so they aren't the material's own. Where a molecule has no bound empty level, its LUMO is a state of its box. The dipole is the whole cell's, and is positive where its positive end is on top.", "in_order": [{"state": "the surface before the step", "is": "a minimum", "lengths_Å": {"F102–Si82": 1.57}, "bonded_neighbours_Å": {"Si82": "F102 1.57, O86 1.61, O80 1.61, O58 1.62", "F102": "Si82 1.57"}, "bader_charges_e": {"Si82": 3.37, "F102": -0.86}, "gap_eV": {"r²SCAN+rVV10": 7.07, "HSE06-D3(BJ)": 8.23}, "band_edges_from_the_vacuum_eV": {"r²SCAN+rVV10": {"highest_filled": -9.39, "lowest_empty": -2.32}, "HSE06-D3(BJ)": {"highest_filled": -10.29, "lowest_empty": -2.06}}, "dipole_e_Å": -1.07}, {"state": "the arriving gas", "is": "a molecule of BC₃H₉O₃", "lengths_Å": {"B105–O116": 1.36}, "stiff_vibrations_per_cm": [1391, 1422, 1493, 1498, 1506, 3023, 3084, 3118], "bonded_neighbours_Å": {"B105": "O111 1.36, O106 1.36, O116 1.36", "O116": "B105 1.36, C117 1.42"}, "bader_charges_e": {"B105": 2.41, "O116": -1.39}, "homo_lumo_gap_eV": {"r²SCAN+rVV10": 6.81, "HSE06-D3(BJ)": 7.36}}, {"state": "the adsorbed complex", "is": "a minimum off the path, the lowest that was found with the gas whole, which may lie at another site", "energy_eV": -0.42, "lengths_Å": {"B105–O116": 1.36, "O116–F102": 2.79, "H108–Si82": 3.05}, "stiff_vibrations_per_cm": [1391, 1415, 1490, 1493, 1507, 3002, 3075, 3124], "bonded_neighbours_Å": {"Si82": "F102 1.56, O86 1.61, O80 1.61, O58 1.62", "F102": "Si82 1.56", "B105": "O116 1.36, O111 1.36, O106 1.37", "H108": "C107 1.09", "O116": "B105 1.36, C117 1.42"}, "bader_charges_e": {"Si82": 3.37, "F102": -0.86, "B105": 2.41, "H108": -0.01, "O116": -1.39, "sum over the atoms from the gas": 0.02}, "gap_eV": {"r²SCAN+rVV10": 4.87, "HSE06-D3(BJ)": 5.98}, "dipole_e_Å": -0.96}, {"state": "the path's start", "is": "a minimum", "energy_eV": -0.34, "lengths_Å": {"O116–Si82": 3.64, "B105–F102": 2.82, "B105–O116": 1.37, "F102–Si82": 1.57}}, {"state": "the saddle", "is": "a saddle", "energy_eV": 0.35, "lengths_Å": {"O116–Si82": 1.73, "B105–F102": 1.63, "B105–O116": 1.54, "F102–Si82": 1.91}, "angles_deg": {"B105–O116–Si82": 108, "F102–Si82–O116": 71, "O116–B105–F102": 84, "Si82–F102–B105": 96}, "imaginary_wavenumber_per_cm": 39, "stiff_vibrations_per_cm": [1390, 1478, 1485, 1496, 3065, 3161, 3177], "bonded_neighbours_Å": {"Si82": "O58 1.63, O80 1.63, O86 1.65, O116 1.73, F102 1.91", "F102": "B105 1.63, Si82 1.91", "B105": "O111 1.37, O106 1.37, O116 1.54, F102 1.63", "O116": "C117 1.45, B105 1.54, Si82 1.73"}, "bader_charges_e": {"Si82": 3.37, "F102": -0.85, "B105": 2.44, "O116": -1.46}, "gap_eV": {"r²SCAN+rVV10": 5.25, "HSE06-D3(BJ)": 6.37}, "dipole_e_Å": -0.45}, {"state": "the path's end", "is": "a minimum", "energy_eV": -0.33, "lengths_Å": {"O116–Si82": 1.6, "B105–F102": 1.34, "B105–O116": 5.04, "F102–Si82": 5.81}, "stiff_vibrations_per_cm": [1387, 1459, 1485, 1497, 1507, 3016, 3094, 3118], "bonded_neighbours_Å": {"Si82": "O116 1.60, O80 1.61, O86 1.62, O58 1.63", "F102": "B105 1.34", "B105": "F102 1.34, O106 1.35, O111 1.35", "O116": "C117 1.43, Si82 1.60"}, "bader_charges_e": {"Si82": 3.35, "F102": -0.85, "B105": 2.44, "O116": -1.42}, "gap_eV": {"r²SCAN+rVV10": 5.61, "HSE06-D3(BJ)": 6.73}, "dipole_e_Å": -0.49}, {"state": "the surface after the step", "is": "a minimum", "lengths_Å": {"O116–Si82": 1.6}, "stiff_vibrations_per_cm": [1486, 1495, 1508, 3016, 3095, 3124], "bonded_neighbours_Å": {"Si82": "O116 1.60, O80 1.62, O86 1.62, O58 1.63", "O116": "C117 1.43, Si82 1.60"}, "bader_charges_e": {"Si82": 3.35, "O116": -1.43}, "gap_eV": {"r²SCAN+rVV10": 5.98, "HSE06-D3(BJ)": 7.13}, "band_edges_from_the_vacuum_eV": {"r²SCAN+rVV10": {"highest_filled": -7.98, "lowest_empty": -2.0}, "HSE06-D3(BJ)": {"highest_filled": -8.87, "lowest_empty": -1.74}}, "dipole_e_Å": -0.77}, {"state": "the leaving gas", "is": "a molecule of BC₂H₆O₂F", "lengths_Å": {"B105–F102": 1.34}, "stiff_vibrations_per_cm": [1402, 1462], "bonded_neighbours_Å": {"F102": "B105 1.34", "B105": "F102 1.34, O111 1.35, O106 1.36"}, "bader_charges_e": {"F102": -0.85, "B105": 2.44}, "homo_lumo_gap_eV": {"r²SCAN+rVV10": 7.12, "HSE06-D3(BJ)": 7.67}}]}, "structures": {"about": "Positions in Å of the reacting groups and the atoms that hold them, with the vacuum along +z. The minima and saddles are r²SCAN+rVV10's. The slab is periodic in its plane, so two bonded atoms may be printed a cell apart.", "the path's start": "O58 3.67 1.54 11.72; O80 2.19 3.57 12.39; Si82 3.50 2.73 12.80; O86 4.80 3.68 12.83; F102 3.31 2.10 14.22; B105 3.12 3.81 16.46; O106 2.23 2.90 16.92; C107 0.86 3.02 16.54; H108 0.34 2.14 16.93; H109 0.41 3.92 16.97; H110 0.75 3.05 15.46; O111 4.44 3.73 16.79; C112 4.88 2.63 17.59; H113 5.95 2.77 17.76; H114 4.36 2.61 18.55; H115 4.71 1.69 17.08; O116 2.70 4.84 15.66; C117 3.60 5.88 15.33; H118 3.95 6.41 16.22; H119 4.48 5.50 14.80; H120 3.07 6.59 14.69", "the saddle": "O58 3.80 1.57 11.84; O80 2.32 3.71 12.39; Si82 3.50 2.74 12.94; O86 4.85 3.68 12.82; F102 2.19 1.57 13.69; B105 2.75 1.62 15.22; O106 1.79 2.08 16.08; C107 1.10 3.29 15.80; H108 0.38 3.46 16.60; H109 1.79 4.15 15.77; H110 0.57 3.23 14.86; O111 3.45 0.48 15.53; C112 2.86 -0.47 16.40; H113 3.57 -1.29 16.51; H114 2.65 -0.03 17.38; H115 1.93 -0.87 15.98; O116 3.73 2.67 14.66; C117 4.82 3.15 15.48; H118 4.52 2.97 16.51; H119 5.72 2.59 15.24; H120 4.96 4.21 15.29", "the path's end": "O58 3.64 1.51 11.72; O80 2.18 3.54 12.40; Si82 3.48 2.69 12.83; O86 4.79 3.63 12.82; F102 0.99 -2.11 14.98; B105 2.07 -2.62 15.59; O106 2.64 -1.96 16.63; C107 2.10 -0.71 17.04; H108 2.80 -0.27 17.75; H109 1.97 -0.04 16.19; H110 1.14 -0.85 17.53; O111 2.53 -3.80 15.13; C112 3.73 -4.35 15.70; H113 3.81 -5.37 15.35; H114 4.60 -3.77 15.37; H115 3.68 -4.33 16.79; O116 3.24 2.11 14.31; C117 4.27 1.61 15.17; H118 3.96 1.80 16.20; H119 4.38 0.53 15.03; H120 5.22 2.11 14.98"}, "run_times": ["search for a molecule's low forms with the learned potential OrbMol-v2, 2 runs (12 to 16 atoms): 14 to 39 s each on 8 vCPUs (Intel Xeon).", "search for the step's paths with the learned potential PET-MAD and D3(BJ) (120 atoms): 3,467 s on 16 vCPUs (Intel Xeon).", "r²SCAN+rVV10 relaxation, with the learned potential PET-MAD choosing the steps, 8 runs (104 to 120 atoms): 36 to 153 s each on 16 vCPUs (AMD EPYC, AMD EPYC 9755, Intel Xeon 6975P-C).", "r²SCAN+rVV10 single point, with a search for lower electronic states, 11 runs (104 to 120 atoms): 45 to 125 s each on 16 vCPUs (AMD EPYC, AMD EPYC 9755, Intel Xeon 6975P-C).", "r²SCAN+rVV10 relaxation of a molecule in the DFT code, with the learned potential PET-MAD choosing the steps, 3 runs (12 to 16 atoms): 33 to 44 s each on 8 vCPUs (AMD EPYC 9755, Intel Xeon).", "r²SCAN+rVV10 single point of a molecule in the DFT code, with a search for lower electronic states, 6 runs (12 to 16 atoms): 26 to 92 s each on 8 vCPUs (AMD EPYC, AMD EPYC 9755, Intel Xeon).", "r²SCAN+rVV10 search for saddles and their ends in the DFT code, with the learned potential PET-MAD choosing the steps (120 atoms): 1,478 s on 16 vCPUs (AMD EPYC).", "rev-vdW-DF2 single point of a molecule in the DFT code, with a search for lower electronic states, 4 runs (12 to 16 atoms): 24 to 57 s each on 8 vCPUs (AMD EPYC 9755, Intel Xeon).", "RPBE single point of a molecule in the DFT code, with a search for lower electronic states, 4 runs (12 to 16 atoms): 13 to 36 s each on 8 vCPUs (AMD EPYC 9755, Intel Xeon).", "HSE06-D3(BJ) single point of a molecule in the DFT code, with a search for lower electronic states, 3 runs (12 to 16 atoms): 11 to 16 s each on one H100.", "ωB97M-V single point of a molecule in the DFT code, with a search for lower electronic states, 3 runs (12 to 16 atoms): 16 to 21 s each on one H100.", "HSE06-D3(BJ) single point of a molecule in the DFT code, with a search for lower electronic states (12 atoms): 41 s on 8 vCPUs (AMD EPYC 9755).", "ωB97M-V single point of a molecule in the DFT code, with a search for lower electronic states (12 atoms): 174 s on 8 vCPUs (AMD EPYC 9755).", "rev-vdW-DF2 single point, with a search for lower electronic states, 3 runs (104 to 108 atoms): 32 to 37 s each on 16 vCPUs (AMD EPYC).", "RPBE single point, with a search for lower electronic states, 3 runs (104 to 108 atoms): 19 to 31 s each on 16 vCPUs (AMD EPYC).", "HSE06-D3(BJ) single point, with a search for lower electronic states (104 atoms): 16 s on one H200.", "ωB97M-V single point, with a search for lower electronic states, 2 runs (104 to 108 atoms): 29 to 33 s each on one H200.", "rev-vdW-DF2 single points on 4 structures in the DFT code, with a search for lower electronic states (120 atoms): 290 s on 16 vCPUs (AMD EPYC).", "RPBE single points on 4 structures in the DFT code, with a search for lower electronic states (120 atoms): 168 s on 16 vCPUs (AMD EPYC).", "HSE06-D3(BJ) single points on 4 structures in the DFT code, with a search for lower electronic states (120 atoms): 57 s on one H100.", "ωB97M-V single points on 4 structures in the DFT code, with a search for lower electronic states (120 atoms): 136 s on one H100.", "r²SCAN+rVV10 force constants by finite differences in the DFT code, 5 runs (104 to 120 atoms): 197 to 1,022 s each on 16 vCPUs (AMD EPYC).", "r²SCAN+rVV10 force constants by finite differences in the DFT code, 2 runs (12 to 16 atoms): 150 to 402 s each on 8 vCPUs (AMD EPYC 9755).", "search for bound states with the learned potential PET-MAD and D3(BJ) (120 atoms): 383 s on 16 vCPUs (AMD EPYC).", "HSE06-D3(BJ) single point, with a search for lower electronic states (104 atoms): 127 s on 16 vCPUs (AMD EPYC).", "ωB97M-V single point, with a search for lower electronic states (104 atoms): 360 s on 16 vCPUs (AMD EPYC).", "search for low forms with the learned potential PET-MAD and D3(BJ) (108 atoms): 839 s on 16 vCPUs (Intel Xeon).", "HSE06-D3(BJ) single point, with a search for lower electronic states (108 atoms): 17 s on one H100.", "r²SCAN+rVV10 relaxation of a molecule in the DFT code, with the learned potential OrbMol-v2 choosing the steps, 3 runs (12 to 16 atoms): 38 to 59 s each on 16 vCPUs (AMD EPYC, Intel Xeon).", "single points of a molecule or a capped cluster in HSE06-D3(BJ), ωB97M-V, r²SCAN+rVV10, in a triple-zeta basis, in the DFT code, 7 runs (8 to 24 atoms): 5 to 31 s each on 8 vCPUs (AMD EPYC, AMD EPYC 9755).", "CCSD(T) of a molecule or a capped cluster in a triple-zeta basis, with MP2 in a quadruple-zeta one, in the DFT code, 2 runs (8 to 12 atoms): 16 to 98 s each on 8 vCPUs (AMD EPYC, AMD EPYC 9755).", "CCSD(T) of a molecule or a capped cluster in a triple-zeta basis, with MP2 in a quadruple-zeta one, in the DFT code, 2 runs (12 to 16 atoms): 22 to 38 s each on 16 vCPUs (AMD EPYC 9755).", "CCSD(T) of a molecule or a capped cluster in a triple-zeta basis, with MP2 in a quadruple-zeta one, in the DFT code, 3 runs (24 atoms): 51 to 99 s each on 32 vCPUs (AMD EPYC)."]}